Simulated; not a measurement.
{"formula": "RbCu2SnCl8", "space_group": "P-1", "property": "relaxed structure and formation energy", "method": {"name": "r²SCAN+U+rVV10 (U = 3 eV on Cu)", "program": "dft", "known_error": "On oxides, oxysalts and halides of mono- and divalent Cu in our tests, each left out of the fit of its elements' energies, it missed measured formation enthalpies by 0.02 eV per atom on average. Its competing phases and elements may have used any of our builds. Put on one zero, their energies agreed within 0.13 meV per atom in nine of ten, but about one magnetic run in fifty ended in another state."}, "notes": ["The values with spin–orbit coupling rest on a further run, with no atom moved and the spins started along c. All the others leave it out.", "The hull is built from a list of measured and predicted phases of these elements, in the same method. Most of those were relaxed by a learned potential and then loosely by DFT, which in a few left the potential's cell as it was.", "The energies of the metals with a U, and of O₂, F₂ and Cl₂, each have a shift that is fitted to measured formation enthalpies.", "A label such as Cl1 counts that element's sites, in the structure's order.", "The formation energy is relative to bcc Rb, Cu's fitted energy, grey Sn and Cl₂'s fitted energy.", "Our list of phases has no other structure of this formula, so none was compared.", "Its gap is called direct or indirect in the zone of the magnetic cell, which is twice as large as the crystal's primitive cell and folds its bands.", "In our tests on five chlorides and bromides, the gap in r²SCAN with a U was up to 1.5 eV too narrow.", "r²SCAN+U+rVV10 can choose the wrong magnetic order, or give one to a crystal that really has none."], "caution": "Some of these results are doubtful; see the notes after them.", "values": {"formation_energy_eV_per_atom": -1.155, "energy_above_hull_meV_per_atom": 47, "band_gap_eV": 0.44, "gap_is_direct": false, "least_direct_gap_eV": 0.49, "density_g_per_cm3": 3.25, "volume_Å3_per_atom": 26.19, "magnetic_order": "antiferromagnetic", "kind_of_order_is_decided_in_this_method": true, "net_moment_μB_per_formula_unit": 0.0, "formation_energy_with_spin_orbit_eV_per_atom": -1.154, "band_gap_with_spin_orbit_eV": 0.44, "dimensions_of_bonding": 3, "is_polar": false, "nearest_neighbours_Å": {"Cu–Cl": 2.22, "Sn–Cl": 2.39, "Rb–Cl": 3.26}, "neighbours": {"Rb": "10 Cl (8 at 3.26 to 3.50 and 2 at 3.97 Å) [2 more Cl at 4.70 Å]", "Cu": "4 Cl at 2.22 to 2.46 Å [CuCl₄, with angles of 96 to 147°]", "Sn": "6 Cl (2 at 2.39, 2 at 2.48 and 2 at 2.51 Å) [SnCl₆ octahedron]", "Cl1": "1 Cu at 2.46 Å, 1 Sn at 2.51 Å (Cu–Cl–Sn 119°) and 2 Rb at 3.47 and 3.97 Å", "Cl2": "1 Sn at 2.39 Å and 1 Rb at 3.26 Å", "Cl3": "1 Cu at 2.26 Å and 1 Sn at 2.48 Å (Cu–Cl–Sn 105°)", "Cl4": "2 Cu at 2.22 and 2.30 Å (84° apart) and 2 Rb at 3.42 and 3.50 Å"}, "shortest_distances_of_other_pairs_Å": {"Cu–Cu": 3.02, "Cu–Sn": 3.76}, "lowest_mixture_of_other_formulas": [{"formula": "Cu2SnCl6", "space_group": "R3", "share_of_atoms": 0.375, "formation_energy_eV_per_atom": -0.945, "structure_is_by_analogy": true}, {"formula": "Rb2SnCl6", "space_group": "Fm-3m", "share_of_atoms": 0.375, "formation_energy_eV_per_atom": -1.759, "structure_is_from": "the Materials Project"}, {"formula": "CuCl2", "space_group": "C2/m", "share_of_atoms": 0.25, "formation_energy_eV_per_atom": -0.754, "structure_is_from": "the Materials Project"}], "energy_above_that_mixture_meV_per_atom": 47}, "structure": {"cell": {"a": 6.094, "b": 6.559, "c": 8.253, "alpha": 75.11, "beta": 80.37, "gamma": 86.52}, "sites": [["Rb", "1a", 0, 0, 0], ["Cu", "2i", 0.4822, 0.5201, 0.8163], ["Sn", "1g", 0, 0.5, 0.5], ["Cl", "2i", 0.089, 0.5221, 0.7806], ["Cl", "2i", 0.1737, 0.8301, 0.3655], ["Cl", "2i", 0.355, 0.3055, 0.4459], ["Cl", "2i", 0.4837, 0.2372, 0.0328]], "relaxed_in": "r²SCAN+U+rVV10 (U = 3 eV on Cu)", "before_relaxation": {"source": "a calculated one from the Alexandria database", "space_group": "P-1", "cell": {"a": 6.309, "b": 6.988, "c": 8.582, "alpha": 73.58, "beta": 82.08, "gamma": 87.26}, "sites": [["Rb", "1a", 0, 0, 0], ["Cu", "2i", 0.495, 0.5192, 0.8204], ["Sn", "1g", 0, 0.5, 0.5], ["Cl", "2i", 0.1195, 0.4933, 0.7711], ["Cl", "2i", 0.1661, 0.8198, 0.3717], ["Cl", "2i", 0.34, 0.318, 0.4287], ["Cl", "2i", 0.4988, 0.2475, 0.0333]]}}, "notes_on_the_results": {"notes": ["DFT reaches this structure both by itself and after a learned potential has taken the relaxation's first steps. No distortion of lower symmetry was looked for, except any that an order of spins or orbitals brings, so the crystal may be unstable against one.", "Through its 4 Cl, Cu shares an edge with 1 Cu, and corners with 2 Sn. Through its 6 Cl, Sn shares corners with 4 Cu. That count leaves out Rb.", "Occupations of the d shells' natural orbitals, out of 1 for each spin, with U = 3 eV on Cu: Cu, majority 1.00 × 3, 0.99 × 2 and minority 1.00 × 3, 0.99, 0.70.", "The electrons with a U may settle in several states, and this is the lowest that a search found in this cell."]}, "run_times": {"relaxation_and_ground_state": ["The learned potential PET-MAD, first guess at the structure, which DFT may not use (12 atoms): 12 s on 4 vCPUs (Intel Xeon).", "r²SCAN+U+rVV10 single point, 41 runs: from 8 s (12 atoms, 32 k-points, spin-polarised) to 37 s (24 atoms, 48 k-points, spin-polarised, light settings) on 16 vCPUs, summing to 13 min.", "r²SCAN+U+rVV10 search for the lowest filling of the orbitals, 2 runs (12 atoms, spin-polarised, light settings): 30 s (12 k-points) and 37 s (8 k-points) on 4 vCPUs (Intel Xeon).", "r²SCAN+U+rVV10 search for the lowest filling of the orbitals (24 atoms, 6 k-points, spin-polarised, light settings): 23 s on 16 vCPUs (Intel Xeon).", "r²SCAN+U+rVV10 relaxation, 3 runs (12 atoms, spin-polarised): from 12 s (32 k-points, 2 steps) to 67 s (72 k-points, 6 steps) on 16 vCPUs (Intel Xeon), summing to 1.7 min.", "r²SCAN+U+rVV10 single point with band energies, 3 runs (24 atoms, spin-polarised): from 30 s (24 k-points, bands at 13 k-points) to 2.5 min (72 k-points, bands at 101 k-points) on 16 vCPUs (Intel Xeon), summing to 4.0 min.", "r²SCAN+U+rVV10+SOC single point with band energies (24 atoms, 24 k-points, bands at 13 k-points): 98 s on 16 vCPUs (Intel Xeon).", "Together these used 5.5 vCPU-hours."]}}